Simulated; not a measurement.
{"formula": "MgPt5Ge", "space_group": "P4/mmm", "property": "surface energy and work function", "of": {"face": "(0 0 1)", "termination": "half a plane of Ge, with 2 Pt at 1.58 Å beneath it as cut"}, "method": {"name": "r²SCAN on a slab", "program": "dft", "known_error": "In our r²SCAN tests, work functions were 0.2 eV too low on average and up to 0.7 (37 faces of 16 crystals), and five elements' mean surface energies within 21% of measurement; compounds' are untested."}, "notes": ["The surface stress is rough: in our test on one face of a metal, it went from 0.8 to 1.9 N/m with the mesh and the thickness.", "The cut leaves half of one plane on each side, and a face that ends in a whole plane can have very different values.", "The cut breaks 25.9 Pt–Ge (2.52 Å) and 13.0 Pt–Pt (3.16 Å) bonds per nm², for the two new faces together.", "The slab is bare and stoichiometric. A learned potential (PET-OMat) chose its cut and starting positions, from which r²SCAN relaxed it. A reconstruction may have been missed, and no other thickness was tried.", "The values leave out spin–orbit coupling."], "values": {"surface_energy_J_per_m2": 1.48, "work_function_eV": 5.03, "tensile_surface_stress_averaged_over_directions_N_per_m": 0.6, "outer_atoms_move_out_from_slab_middle_A": {"Ge": -0.31}}, "structure": {"cell": {"a": 3.93, "c": 7.179}, "sites": [["Mg", "1a", 0, 0, 0], ["Pt", "1c", 0.5, 0.5, 0], ["Pt", "4i", 0, 0.5, 0.2798], ["Ge", "1d", 0.5, 0.5, 0.5]], "relaxed_in": "r²SCAN", "starting_structure": "a calculated one from the Alexandria database", "slab": {"atoms": 28, "thickness_A": 14.4, "surface_cell": {"a": 5.56, "b": 5.56, "gamma": 90.0}}}, "ground_state": {"method": "r²SCAN", "program": "dft", "energy_above_hull_meV_per_atom": 0, "magnetic_order": "none"}, "run_times": {"this_property": ["The learned potential PET-OMat, first guess at the structure, which DFT may not use (7 atoms): 6 s on 4 vCPUs (AMD EPYC).", "The learned potential PET-OMat, screening and relaxations of candidate slabs, 3 runs (at most 112 atoms): from 48 s (1 face) to 2.5 min (13 faces) on 16 vCPUs, summing to 4.3 min.", "r²SCAN relaxation in a fixed cell, 4 runs (cell with vacuum): from 20 s (28 atoms, 49 k-points, 4 steps) to 2.1 min (56 atoms, 30 k-points, 5 steps) on 16 vCPUs (Intel Xeon), summing to 5.4 min.", "r²SCAN single point, 6 runs: from 23 s (14 atoms, 10×10×10 k-mesh) to 2.5 min (35 atoms, 60 k-points, cell with vacuum) on 16 vCPUs (Intel Xeon), summing to 7.2 min.", "r²SCAN single point, 2 runs (7 atoms): 60 s (1,904 k-points) and 82 s (1,800 k-points) on 4 vCPUs (Intel Xeon).", "Together these used 4.7 vCPU-hours.", "These runs were for 4 cuts of its faces together."]}}